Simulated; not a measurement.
{"formula": "MgCd3Se4", "space_group": "P-43m", "property": "pair of antisites", "of": {"defect": "Cd and Mg on each other's sites", "charge": 0}, "method": {"name": "r²SCAN+rVV10 supercell, relaxed in a fixed cell", "program": "dft", "known_error": "It wasn't checked against measurement; in our tests larger cells changed it by up to 0.52 eV, and may change it by more where the two atoms aren't neighbours or leave their sites."}, "notes": ["Two nearby atoms of unlike elements, from among Cd and Mg, were exchanged in a supercell of 64 atoms that repeats every 12.1 Å, and all atoms were relaxed in the fixed cell.", "Only the neutral defect was calculated, though in a crystal with a gap a charged one may cost less.", "The remaining notes are on the crystal's structure and ground state.", "The gap in r²SCAN+rVV10 is typically 20 to 30% too narrow, by our tests."], "values": {"energy_to_exchange_two_nearby_atoms_eV": -0.01}, "structure": {"cell": {"a": 6.057}, "sites": [["Mg", "1a", 0, 0, 0], ["Cd", "3c", 0, 0.5, 0.5], ["Se", "4e", 0.2446, 0.2446, 0.2446]], "relaxed_in": "r²SCAN+rVV10", "starting_structure": "a calculated one from the Open Quantum Materials Database"}, "ground_state": {"method": "r²SCAN+rVV10", "program": "dft", "energy_above_hull_meV_per_atom": 8, "magnetic_order": "none"}, "notes_on_the_results": {"notes": ["The pair is Cd–Mg (4.28 Å), whose exchange takes −0.01 eV. Since that is below zero, the crystal is lower with some atoms exchanged than in this order.", "The mean distance to the atoms that were nearest to each site goes from 2.64 to 2.57 Å with Mg on Cd's site (4 Se) and from 2.57 to 2.64 Å with Cd on Mg's site (4 Se).", "The crystal's gap in r²SCAN+rVV10 is 1.55 eV, and the swap leaves no level deep in it, and no free electrons or holes.", "A learned potential (PET-OMat) gave DFT its first guess, and found no other low minimum by pushing the atoms around this pair, leaving aside any in which it goes back."]}, "run_times": {"this_property": ["The learned potential PET-OMat, relaxations of a supercell with an antisite pair (64 atoms, 1 defect position): 29 s on 16 vCPUs (AMD EPYC).", "r²SCAN+rVV10 relaxation in a fixed cell, 2 runs (64 atoms, 4 k-points): 28 s (3 steps) and 30 s (4 steps) on 16 vCPUs (AMD EPYC).", "r²SCAN+rVV10 single point, 3 runs (64 atoms): from 44 s (4 k-points, spin-polarised) to 2.1 min (3×3×3 k-mesh) on 16 vCPUs (AMD EPYC), summing to 3.5 min.", "r²SCAN+rVV10 single point (8 atoms, 6×6×6 k-mesh): 13 s on 4 vCPUs (AMD EPYC).", "r²SCAN+rVV10 single point (8 atoms, 32 k-points): 6 s on 4 vCPUs (Intel Xeon 6975P-C).", "Together these used 81 vCPU-minutes.", "Its runs, timed or not, include those on the perfect crystal."]}}